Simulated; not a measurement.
{"formula": "CsCdRhF6", "space_group": "Imma", "property": "Bader charges", "method": {"name": "r²SCAN, with Bader's analysis of the density", "program": "our DFT code", "known_error": "In our tests on over 100 crystals, our DFT code's and VASP's mean charges of an element differed by 0.01 e in the median, and by about 0.3 e at most, in perchlorates, where our DFT code's match a calculation with all the electrons."}, "notes": ["Sites are numbered by element in the order of the structure's list, and are given only where an element's atoms differ by 0.05 e or more.", "A Bader charge is not an oxidation state: in a salt it's usually smaller, and in an alloy it also counts how the atoms share the space.", "Our own script averages the atoms' charges, and gives any maximum of the density on a bond between two like atoms of a non-metal or metalloid to those atoms.", "The remaining notes are on the crystal's structure and ground state.", "In our tests on compounds of Rh, Ir, Pd, Pt or Au with oxygen or a halogen, the gap in r²SCAN was typically 30 to 50% narrower than HSE06's, which may itself be too wide."], "values": {"mean_charges_e": {"Cs": 0.95, "Cd": 1.52, "Rh": 1.69, "F": -0.69}, "charges_of_unlike_sites_e": {"F1": -0.62, "F2": -0.78, "F3": -0.69}, "mean_basin_volumes_Å3": {"Cs": 40.1, "Cd": 14.3, "Rh": 12.2, "F": 15.3}}, "structure": {"cell": {"a": 7.562, "b": 7.743, "c": 10.823}, "sites": [["Cs", "4e", 0, 0.25, 0.6179], ["Cd", "4a", 0, 0, 0], ["Rh", "4c", 0.25, 0.25, 0.25], ["F", "4e", 0, 0.25, 0.3066], ["F", "4e", 0, 0.25, 0.9075], ["F", "16j", 0.2248, 0.0664, 0.1248]], "relaxed_in": "r²SCAN", "starting_structure": "a calculated one from the Alexandria database"}, "ground_state": {"method": "r²SCAN", "program": "our DFT code", "energy_above_hull_meV_per_atom": 1, "magnetic_order": "none"}, "run_times": {"this_property": ["Our DFT code, r²SCAN single point with Bader charges (18 atoms, 5×5×5 k-mesh): 35 s on 4 vCPUs (Intel Xeon)."]}}